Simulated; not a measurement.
{"formula": "La2Au12Al7", "space_group": "P-6", "property": "Mössbauer parameters", "of": {"nucleus": "197Au"}, "method": {"name": "r²SCAN", "program": "dft", "known_error": "Those of linear gold(I) were 11 to 38% too small, and those of square-planar gold(III) up to 1.9 mm/s off, most of all where the measured one is near zero."}, "notes": ["Spin–orbit coupling is left out, which can move the gradients at and beside Au. In our tests it moved some heavy elements' by next to nothing, and Bi's in Bi₂Se₃ by over half.", "Where the asymmetry is near 1, the signs and Vzz's axis say little.", "The line was fitted to shifts from −1.47 to +2.45 mm/s, so one outside that range may be further off."], "caution": "Some of these results are doubtful; see the notes after them.", "values": {"sites": {"Au1": {"isomer_shift_mm_per_s": null, "quadrupole_splitting_mm_per_s": 0.5, "Vzz_1e21_V_per_m2": 4.19, "asymmetry": 0.94, "Vzz_axis": "at right angles to c (towards a neighbouring Al)"}, "Au2": {"isomer_shift_mm_per_s": null, "quadrupole_splitting_mm_per_s": -0.5, "Vzz_1e21_V_per_m2": -4.31, "asymmetry": 0.72, "Vzz_axis": "at right angles to c"}, "Au3": {"isomer_shift_mm_per_s": null, "quadrupole_splitting_mm_per_s": -0.9, "Vzz_1e21_V_per_m2": -8.33, "asymmetry": 0.31, "Vzz_axis": "at right angles to c"}, "Au4": {"isomer_shift_mm_per_s": null, "quadrupole_splitting_mm_per_s": 0.84, "Vzz_1e21_V_per_m2": 7.23, "asymmetry": 0.77, "Vzz_axis": "at right angles to c (towards a neighbouring Al)"}}}, "structure": {"cell": {"a": 10.168, "c": 4.387}, "sites": [["La", "1a", 0, 0, 0], ["La", "1d", "1/3", "2/3", 0.5], ["Au", "3j", 0.165, 0.3974, 0], ["Au", "3j", 0.3712, 0.1711, 0], ["Au", "3k", 0.016, 0.7661, 0.5], ["Au", "3k", 0.563, 0.4312, 0.5], ["Al", "1e", "2/3", "1/3", 0], ["Al", "3j", 0.0231, 0.5531, 0], ["Al", "3k", 0.2756, 0.0079, 0.5]], "relaxed_in": "r²SCAN", "starting_structure": "a calculated one from the Alexandria database"}, "ground_state": {"method": "r²SCAN", "program": "dft", "energy_above_hull_meV_per_atom": 15, "magnetic_order": "none"}, "notes_on_the_results": {"notes": ["The parameters are for atoms at rest. Velocities are for the γ ray of 77.3 keV. The splitting has the sign of eQVzz, for the ground level's tabulated quadrupole moment Q of +547 mb (Stone, IAEA, INDC(NDS)-0833, 2021). A site's number counts its element's sites in the structure's order.", "At Au1 the isomer shift comes out as +4.72 mm/s.", "At Au1, a coarser mesh of k-points changes the quadrupole splitting by 0.03 mm/s.", "At Au2 the isomer shift comes out as +3.09 mm/s.", "At Au3 the isomer shift comes out as +3.04 mm/s.", "At Au4 the isomer shift comes out as +3.49 mm/s.", "By Löwdin's projections in the DFT code, Au2's d orbitals hold 9.62 electrons, and dxy + dx²−y² − (dxz + dyz)/2 − dz² is +0.04, with z along the axis of Vzz; Au3's d orbitals hold 9.63 electrons, and dxy + dx²−y² − (dxz + dyz)/2 − dz² is +0.03, with z along the axis of Vzz; Au4's d orbitals hold 9.63 electrons, and dxy + dx²−y² − (dxz + dyz)/2 − dz² is −0.03, with z along the axis of Vzz. These counts move charge from anions to cations, so they compare only between sites with like neighbours, and to about 0.03 electron. A positive imbalance makes Vzz more positive, but uneven p orbitals, which aren't counted, often outweigh it.", "The isomer shift is against a source in Pt, from the density at the nucleus by a straight line that is fitted to the measured shifts of 12 sites. It misses those by nearly a fifth of their range, so the shift isn't given as a value."]}, "run_times": {"this_property": ["r²SCAN single point with electric field gradients (21 atoms, 735 k-points): 3.8 min on 4 vCPUs (Intel Xeon).", "r²SCAN single point with electric field gradients on a coarser k-mesh as a check (21 atoms, 275 k-points): 2.2 min on 4 vCPUs (Intel Xeon).", "r²SCAN single point (21 atoms, 275 k-points): 30 s on 16 vCPUs (Intel Xeon).", "Together these used 32 vCPU-minutes."]}}